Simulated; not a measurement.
{"formula": "BaTi5O11", "space_group": "P2_1/c", "property": "point defect", "of": {"defect": "Ta on Ti's site", "site": ["Ti", "4e", 0.4764, 0.5095, 0.7314]}, "method": {"name": "HSE06 supercell at one k-point, with the atoms relaxed from where r²SCAN left them after a search in PBEsol, and corrected for its size, with r²SCAN's changes of energy in a larger supercell of 272 atoms", "program": "VASP 6.6.1, with our DFT code for the band gap and the permittivities, and pydefect 0.10.1 for the correction", "known_error": "Twenty donors' levels were 0.13 eV from measured ones on average, but the eight deeper than 0.1 eV were 0.3 off and the worst 1.2; those tests had no larger supercell and no relaxation in the hybrid."}, "notes": ["Only the nearest neighbours are listed, so longer bonds may be left out. An element's sites are numbered in the order in which the structure lists them.", "In such a compound of Ti, HSE06's gap may be too wide as well as too narrow, and the levels' depths err with it.", "Spin–orbit coupling is left out, though it is strong in the 5d shell of Ta, so any level or spin that involves that shell is less sure.", "The remaining notes are on the crystal's structure and ground state.", "In a wide-gap oxide of Ti, V, Nb, Ta, Mo or W, the gap in r²SCAN is typically 0 to 15% below the measured edge of absorption, by our tests."], "caution": "Some of these results are doubtful; see the notes after them.", "structure": {"cell": {"a": 7.545, "b": 14.091, "c": 9.939, "beta": 130.28}, "sites": [["Ba", "4e", 0.0344, 0.0823, 0.2346], ["Ti", "4e", 0.0239, 0.661, 0.6559], ["Ti", "4e", 0.2395, 0.1758, 0.6894], ["Ti", "4e", 0.295, 0.6611, 0.0512], ["Ti", "4e", 0.4764, 0.5095, 0.7314], ["Ti", "4e", 0.4906, 0.1743, 0.07], ["O", "4e", 0.0195, 0.6037, 0.84], ["O", "4e", 0.0123, 0.7477, 0.0063], ["O", "4e", 0.2114, 0.5716, 0.6713], ["O", "4e", 0.2346, 0.2394, 0.8709], ["O", "4e", 0.2474, 0.0871, 0.0254], ["O", "4e", 0.2666, 0.7412, 0.8749], ["O", "4e", 0.2809, 0.0833, 0.5835], ["O", "4e", 0.2991, 0.5909, 0.2281], ["O", "4e", 0.4799, 0.2412, 0.2428], ["O", "4e", 0.4988, 0.0979, 0.9119], ["O", "4e", 0.5063, 0.5745, 0.1065]], "relaxed_in": "r²SCAN", "starting_structure": "a measured one from the Crystallography Open Database"}, "values": {"host_band_gap_eV": 4.37, "stable_charges": null, "transition_levels": [{"charges": "+1/0", "above_valence_band_eV": null, "below_conduction_band_eV": null}]}, "ground_state": {"method": "r²SCAN", "program": "our DFT code", "energy_above_hull_meV_per_atom": 1, "magnetic_order": "none"}, "notes_on_the_results": {"notes": ["Charges from +1 to −1 were calculated, in a supercell of 136 atoms whose images lie 9.9 Å apart. There, at one mean-value k-point, away from Γ, VASP relaxed 59 defect structures with PBEsol, and then, with r²SCAN, the best at each charge that the defect held. A relaxation stops, often at its first step in the second functional, once it is predicted to gain under 4 meV more in the first or 8 meV in the second, and that gain is counted. One that runs out of steps may have up to 50 meV left. The size correction (after Kumagai and Oba) uses a static permittivity of 41 to 60 by axis. Each of three sites of Ti had its own search through the charges. The numbers here are for the site Ti4, on which the defect costs least in r²SCAN, to within 0.05 eV, at a charge of 0. Of the five sites that Ti has, only three were calculated.", "VASP then relaxed the perfect cell and two of the defect's structures in HSE06, on the same lattice. The perfect cell's atoms moved by up to 0.05 Å, which gained 0.20 eV, and the defect's structures were given the same moves beforehand. The valence-band top is the perfect cell's highest level, moved by r²SCAN's step from its k-point to the true top. The gap of 4.37 eV is HSE06's by our DFT code on r²SCAN's structure, plus the 0.08 eV by which relaxing widened it at the cell's k-point.", "The study in r²SCAN has these doubts. An electron traps itself beside it by 0.44 eV, and in the perfect crystal by 0.36 eV, so the defect hardly binds it, and the energy and levels at a charge of 0 aren't counted. The hybrid started only from its structures, so a level beside a charge of 0 isn't settled here either.", "With r²SCAN, VASP also relaxed the states that are stable or nearly so in a larger supercell, of 272 atoms whose images lie 15.3 Å apart, and corrected them likewise. That changed their energies by 0.00 eV at +1 and 0.00 eV at 0. HSE06 wasn't run in that cell, and its energies at those charges are given the same changes.", "As the Fermi level rises through the gap, the defect's charge seems to go from +1 to 0. (+1/0) isn't settled, and came out 3.88 eV above the valence-band top and 0.49 eV below the conduction-band bottom. No negative state was found to be stable in the gap (but no starting structure put a second electron into the first one's distortion).", "Counting from the valence-band top, the study from r²SCAN's energies, in HSE06's gap of 4.29 eV on r²SCAN's structure, has (+1/0) at 3.84 eV. That study's energy at a charge of 0 isn't plain r²SCAN's, whose self-interaction tends to spread a carrier. The trapped electron's energy is taken from its orbital, as calculated in the same structure without that carrier. Not all of that study's levels are settled.", "At a charge of +1, it has 6 O at 1.92 to 2.05 Å, where Ti had 6 O at 1.85 to 2.11 Å. At a charge of 0, with one unpaired electron and 82% of the atoms' spin on one Ti, it has 6 O at 1.91 to 2.06 Å, where Ti had 6 O at 1.85 to 2.11 Å.", "The defect's own relaxation in HSE06 gained 0.01 eV at +1 and 0.04 eV at 0. With self-interaction taken out, the study in r²SCAN traps an electron 0.44 eV from the conduction-band bottom, at a charge of 0. Methods can differ by half an eV or more on such a carrier, even on one structure.", "The following capture's numbers are only for information, and aren't settled, since its level isn't. At a charge of 0 the defect can capture a hole from the valence-band top, which frees 3.88 eV. The atoms then move, by 1.6 amu^½ Å in mass-weighted distance, and give 1.03 eV to phonons, so the emission peaks at 2.84 eV. Of that relaxation, 0.25 eV is the correction for the cell's size, mostly for the ions' polarisation beyond it. The motion and its forces are only those within the cell. By the forces that set off that motion, the phonons' mean energy is 79 meV, and so the Huang–Rhys factor is 13. That makes the band 0.67 eV wide at half its height in the cold, and 0.71 eV at 300 K. The two states' parabolas cross 2.0 eV up, which is the classical barrier to capture without light. Any error in HSE06's gap passes into these energies.", "Where Ta has a partly filled d or f shell, its levels are less sure, since its starting structures and spins come from semilocal functionals, and a hybrid too can misplace such a shell. At a charge of −1 the extra electrons spread widely from each of the search's usual starting structures that settled in PBEsol, whose conduction band lies too low. So four distorted starting structures were relaxed again at a k-point where that band lies 0.13 eV higher. None gave a settled structure with those electrons localised in the gap. A DX centre isn't ruled out.", "The levels on the other sites are only for information, and are from r²SCAN's energies in the first supercell, counted from HSE06's valence-band top. On Ti3 it costs 0.21 eV more in mid-gap, and has (+1/0) at 3.88 eV. On Ti5 it costs 0.32 eV more in mid-gap, and has (+1/0) at 3.82 eV."]}, "run_times": {"this_property": ["Our DFT code, r²SCAN single point (68 atoms, 12 k-points): 27 s on 4 vCPUs (Intel Xeon 6975P-C).", "Our DFT code, HSE06 single point with band energies (68 atoms, 8 k-points, bands at 4 k-points): 9.8 min on 32 vCPUs (Intel Xeon).", "Our DFT code, r²SCAN single point with band energies (68 atoms, 24 k-points, bands at 4 k-points): 56 s on 4 vCPUs (AMD EPYC 9R45).", "Our DFT code, r²SCAN DFPT Γ-point phonons, permittivity and Born charges with their ground state (68 atoms, 12 k-points, further k-points of its own for the field's response): 8.8 min on 16 vCPUs (AMD EPYC).", "pydefect, finite-size charge corrections, 84 runs: 2 to 10 s each on 4 vCPUs (AMD EPYC), summing to 4.9 min.", "Its runs, timed or not, include those on the perfect crystal, and the semilocal search for the defect's structures."]}}